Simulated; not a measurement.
{"formula": "Rb2TiBr6", "space_group": "Fm-3m", "property": "surface energy and band edges", "of": {"face": "(3 3 1)", "termination": "2 Br (out of RbBr3), with RbBr (out of RbBr3) at 1.14 Å and Ti at 1.73 Å beneath it as cut"}, "method": {"name": "r²SCAN+rVV10 on a slab, with HSE06 for the band edges that are marked so", "program": "dft", "known_error": "In our tests on ten faces, ionisation energies were on average 0.4 eV off in HSE06 and 0.8 in r²SCAN, and up to 1.1 and 1.7 too low (MgO), and seven faces' affinities 0.3 and 0.4 eV off on average, and up to 0.9 and 1.2; the surface energy is untested."}, "notes": ["The cut isn't flat, but goes round some atoms.", "The cut breaks 15.3 Rb–Br (3.68 Å) bonds per nm², for the two new faces together.", "The slab is bare and stoichiometric. A learned potential (PET-OMat) chose its cut and starting positions, from which r²SCAN+rVV10 relaxed it, with its middle held. A reconstruction may have been missed.", "The remaining notes are on the crystal's structure and ground state.", "The gap of a halide in r²SCAN+rVV10 is typically 25 to 35% too narrow, by our tests."], "values": {"surface_energy_J_per_m2": 0.19, "ionisation_energy_eV": 6.62, "electron_affinity_eV": 4.92, "ionisation_energy_hse06_eV": 7.08, "electron_affinity_hse06_eV": 4.48, "gap_at_face_eV": 1.69, "tensile_surface_stress_averaged_over_directions_N_per_m": 0.0, "outer_atoms_move_out_from_slab_middle_A": {"Br": 0.0}}, "structure": {"cell": {"a": 10.394}, "sites": [["Rb", "8c", 0.25, 0.25, 0.25], ["Ti", "4a", 0, 0, 0], ["Br", "24e", 0.2416, 0, 0]], "relaxed_in": "r²SCAN+rVV10", "starting_structure": "a calculated one from the Materials Cloud three-dimensional crystals database, as copied in the data set Massive Atomic Diversity", "slab": {"atoms": 72, "thickness_A": 19.1, "surface_cell": {"a": 7.35, "b": 16.43, "gamma": 77.1}}}, "ground_state": {"method": "r²SCAN+rVV10", "program": "dft", "energy_above_hull_meV_per_atom": 0, "magnetic_order": "none"}, "run_times": {"this_property": ["The learned potential PET-OMat, first guess at the structure, which DFT may not use (9 atoms): 9 s on 4 vCPUs (AMD EPYC).", "The learned potential PET-OMat, screening and relaxations of candidate slabs, 3 runs (at most 128 atoms): from 42 s (1 face) to 4.6 min (7 faces) on 16 vCPUs, summing to 6.4 min.", "r²SCAN+rVV10 relaxation in a fixed cell, 6 runs (cell with vacuum): from 12 s (36 atoms, 9 k-points, 2 steps) to 37 s (72 atoms, 3 k-points, 4 steps) on 16 vCPUs (AMD EPYC), summing to 2.3 min.", "r²SCAN+rVV10 single point, 6 runs: from 8 s (9 atoms, 36 k-points) to 32 s (27 atoms, 6 k-points, cell with vacuum) on 4 vCPUs (AMD EPYC), summing to 1.9 min.", "r²SCAN+rVV10 single point, 6 runs: from 7 s (9 atoms, 99 k-points) to 43 s (72 atoms, 9 k-points, cell with vacuum) on 16 vCPUs (AMD EPYC), summing to 1.9 min.", "r²SCAN+rVV10 single point with band energies, 3 runs (cell with vacuum): from 15 s (36 atoms, 9 k-points, bands at 7 k-points) to 84 s (72 atoms, 9 k-points, bands at 15 k-points) on 16 vCPUs (AMD EPYC), summing to 2.1 min.", "r²SCAN+rVV10 single point with band energies (9 atoms, 3×3×3 k-mesh, bands at 1 k-point): 9 s on 4 vCPUs (Intel Xeon).", "HSE06 single point with band energies (9 atoms, 3×3×3 k-mesh, bands at 1 k-point): 7 s on 16 vCPUs (AMD EPYC).", "HSE06 single point, 3 runs (cell with vacuum): from 22 s (27 atoms, 4 k-points) to 59 s (45 atoms, 2 k-points) on 16 vCPUs (AMD EPYC), summing to 2.2 min.", "Together these used 4.2 vCPU-hours.", "These runs were for 3 cuts of its faces together."]}}